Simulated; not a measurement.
{"formula": "NaMgSbCl6", "space_group": "P-31c", "property": "electric field gradients and quadrupole couplings", "method": {"name": "r²SCAN+rVV10", "program": "dft", "known_error": "In our tests on 74 crystals, 83 quadrupole couplings of various elements lay typically 10% from the measured ones, and within 25% four times in five, though small ones can be far off."}, "notes": ["The gradients are for atoms at rest. Vzz is the tensor's principal value of largest size. A coupling is the size of eQVzz/h, for the isotope's tabulated quadrupole moment Q (Stone, IAEA, INDC(NDS)-0833, 2021).", "Spin–orbit coupling is left out, which can move the gradients at and beside Sb. In our tests it moved some heavy elements' by next to nothing, and Bi's in Bi₂Se₃ by over half.", "The remaining notes are on the crystal's structure and ground state.", "The gap of a halide in r²SCAN+rVV10 is typically 25 to 35% too narrow, by our tests.", "With spin–orbit coupling a gap in r²SCAN+rVV10 is usually too narrow, so it needn't be nearer the real one than the gap without."], "caution": "Some of these results are doubtful; see the notes after them.", "values": {"sites": {"Na": {"Vzz_1e21_V_per_m2": -0.021, "asymmetry": 0.0, "isotope": "23Na", "quadrupole_coupling_size_MHz": 0.052, "highest_NQR_line_MHz": 0.026}, "Mg": {"Vzz_1e21_V_per_m2": 0.02, "asymmetry": 0.0, "isotope": "25Mg", "quadrupole_coupling_size_MHz": 0.095, "highest_NQR_line_MHz": 0.028}, "Sb": {"Vzz_1e21_V_per_m2": 1.23, "asymmetry": 0.0, "isotope": "121Sb", "quadrupole_coupling_size_MHz": 16.2, "highest_NQR_line_MHz": 4.86}, "Cl": {"Vzz_1e21_V_per_m2": -8.93, "asymmetry": 0.96, "Vzz_axis": "at 85° to its shortest bond (to Mg)", "isotope": "35Cl", "quadrupole_coupling_size_MHz": 17.6, "highest_NQR_line_MHz": 10.1}}}, "structure": {"cell": {"a": 6.594, "c": 12.022}, "sites": [["Na", "2b", 0, 0, 0], ["Mg", "2c", "1/3", "2/3", 0.25], ["Sb", "2d", "2/3", "1/3", 0.25], ["Cl", "12i", 0.0187, 0.3621, 0.1296]], "relaxed_in": "r²SCAN+rVV10", "starting_structure": "a calculated one from the Alexandria database"}, "ground_state": {"method": "r²SCAN+rVV10", "program": "dft", "energy_above_hull_meV_per_atom": 27, "magnetic_order": "none"}, "notes_on_the_results": {"notes": ["By Löwdin's projections, Cl's p orbital along the axis of Vzz holds 1.96 electrons, and the two across it 1.81 each on average. These counts move charge from anions to cations, so they compare only between sites with like neighbours, and to about 0.03 electron. In our tests an imbalance of under 0.2 electron followed the gradient poorly.", "Where the asymmetry is near 1, Vzz's sign and axis say little."]}, "run_times": {"this_property": ["r²SCAN+rVV10 single point with electric field gradients (18 atoms, 108 k-points): 11 s on 16 vCPUs (Intel Xeon).", "r²SCAN+rVV10 single point (18 atoms, 108 k-points): 17 s on 16 vCPUs (Intel Xeon).", "Together these used 7.5 vCPU-minutes."]}}